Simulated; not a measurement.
{"subject": "Diffusion of As along the coincidence interface of Ru(0001) with β-Si3N4(0001)", "series": ["Solutes and the host's own atoms diffusing along the coincidence interface of Ru(0001) with β-Si3N4(0001), in which the moving element changes", "Diffusion of As along interfaces of Ru (hcp), in which the liner or cap changes"], "method": "Plane-wave PAW r²SCAN, at a cutoff of 510 eV, with no spin–orbit coupling, zero-point energy, tunnelling or entropy. The periodic cell has 318 sites and one defect, 13.5 Å from its images. Its size is fixed, as are the atoms at its second interface, 12.5 Å away. The perfect crystal's cell has 96 sites, and meshes that are about as dense. A learned potential proposed the defect's forms and the hops between them, some of several atoms at once, from 4.5 Å into the Ru, where heights are negative, to 1.0 Å beyond the interface. The guest wasn't tried on the sites of the Si3N4 or inside that, where it may lie lower. An optimiser of ours then relaxed on r²SCAN's forces the forms that might be lowest, and the forms and saddles of the lowest routes, aiming at 0.03 eV/Å, on 2 k-points and with a Gaussian smearing of 0.25 eV. Those runs had no spin. It passed by those of the host's hops that the potential, corrected by the case's DFT results, put about 0.3 eV or more under their route's top. For some lesser hop it found only a path that stays under the route's top, and no saddle. Hops in which atoms pass from site to site in a ring round the cell were left out. Each relaxed hop was traced from end to end, in steps that move no atom by more than about 1 Å, so a short one may have no points but its ends and its top. No frequencies were calculated. Each energy is a single point on 16 k-points, with a search for lower electronic states, extrapolated from a smearing of 0.15 eV. There the program solves a few k-points and interpolates to the rest, and the search's trials take a coarser mesh. The other methods are such single points on r²SCAN's deciding structures, on 16 k-points, scaled to their own volume of Ru: PBEsol (480 eV, lengths × 0.9954) and RPBE (480 eV, lengths × 1.0116). Lengths, charges and moments are r²SCAN's. A route is a chain of hops that carries As on without end, at least partly along the named direction, and its migration barrier is its highest point over that defect's lowest form. A guest and its vacancy or extra atom travel together, within about half the cell's width, so routes on which they part are left out. Each activation energy counts from the lowest state in its own cell, so where the interface binds the mover it can have a higher one than the crystal and still carry more. An activation energy adds the cost of forming that defect from the lowest state of As in the same cell, with the host's atoms taken from or given to the perfect crystal.", "known_errors": "In random cases without a gap, a second search, twice as hard and on another potential, changed the easiest direction's value by 0.03 eV on average (2% of the mean value), and by over 0.1 eV in 4 of 32, and the other direction's by 0.02 eV on average (1% of the mean value), and by over 0.1 eV in 3 of 32. In tests, mostly of metals' grain boundaries, a new search in a cell of about twice the area changed the easiest direction's value by 0.15 eV on average (8% of the mean value), and by over 0.1 eV in 7 of 12, and the other direction's by 0.13 eV on average (6% of the mean value), and by over 0.1 eV in 3 of 11. One ordered boundary or interface at 0 K isn't a real one, which is more disordered and has many routes.", "lab_check": "This sort missed its lab check, of activation energies along wires' interfaces. Differences between liners or caps were off by 0.39 eV, or 128% of their measured size. Real liners and caps are often amorphous, and ours are crystals.", "clean_interface": {"method": "r²SCAN", "surface_cells_of_wire_and_partner": [25, 3], "angle_between_their_shortest_lattice_vectors_deg": 30.0, "wire_strain_percent": 0, "partner_principal_strains_percent": [2.6, 2.6], "wire_thickness_A": 12.5, "partner_thickness_A": 12.0, "wire_atoms_in_a_full_layer": 25, "wire_atoms_added_at_the_interface": 0, "wires_outer_layers": [{"atoms": 25, "spacing_from_the_partners_first_layer_A": 2.01}], "pairs_across_the_interface": {"Ru-N": {"shortest_A": 2.09, "within_2.6_A": {"pairs_per_nm2": 11.4, "mean_A": 2.26}}, "Ru-Si": {"shortest_A": 2.3, "within_3.08_A": {"pairs_per_nm2": 17.1, "mean_A": 2.69}}}, "work_of_separation_J_m2": 2.63, "work_of_parting_one_layer_within_the_wire_J_m2": 5.14, "found_by": "learned potentials' searches over translations and the number of the wire's atoms, with the lowest forms relaxed in r²SCAN. The orientation and termination were chosen, and the interface was kept sharp."}, "in_the_perfect_crystal": [{"defect": "As on a site", "searched": {"PET-MAD": {"starts": 5, "forms": 1}, "r²SCAN": {"forms": 1}}, "forms": [{"form": "A", "As": {"neighbours_A": {"Ru": [2.66, 2.66, 2.66, 2.66, 2.66, 2.67, 2.73, 2.74, 2.74, 2.74, 2.74, 2.74]}, "next_atom_beyond_those_A": 3.78, "Voronoi_volume_A3": 13.9, "from_the_nearest_Ru_site_A": 0.0, "Bader_charge_e": -0.15}, "over_the_lowest_form_eV": {"r²SCAN": 0.0}}], "lowest_form_over_the_lowest_state_of_As_here_eV": {"r²SCAN": 0.0, "PBEsol": 0.0, "RPBE": 0.0}}, {"defect": "As in place of Ru, with one Ru vacancy", "searched": {"PET-MAD": {"starts": 40, "forms": 11, "paths": 30}, "r²SCAN": {"forms": 2, "paths": 3, "further_tops_looked_at": 1}}, "forms": [{"form": "A", "As": {"neighbours_A": {"Ru": [2.6, 2.6, 2.63, 2.63, 2.72, 2.73, 2.74, 2.75, 2.75, 2.81, 2.81]}, "next_atom_beyond_those_A": 3.7, "Voronoi_volume_A3": 15.2, "from_the_nearest_Ru_site_A": 0.13, "Bader_charge_e": -0.17}, "emptiest_Ru_site_before_it_was_emptied": {"neighbours_A": {"Ru": [2.64, 2.64, 2.64, 2.64, 2.64, 2.64, 2.7, 2.7, 2.7, 2.7, 2.7, 2.7]}, "next_atom_beyond_those_A": 3.78, "Voronoi_volume_A3": 13.5}, "nearest_atom_to_that_site_now_A": 2.51, "As_to_that_A": 2.51, "over_the_lowest_form_eV": {"r²SCAN": 0.0}}], "lowest_form_over_the_lowest_state_of_As_here_eV": {"r²SCAN": 2.22, "PBEsol": 2.45, "RPBE": 2.1}, "main_hops": [{"hop": 1, "between_forms": ["A", "A"], "atoms_that_move_A": [["As", 2.38]], "As_at_the_top": {"neighbours_A": {"Ru": [2.39, 2.39, 2.39, 2.39]}, "next_atom_beyond_those_A": 3.01, "Voronoi_volume_A3": 17.1, "Bader_charge_e": 0.04}, "top_over_its_two_ends_eV": {"r²SCAN": [0.39, 0.39]}, "top_over_the_lowest_form_eV": {"r²SCAN": 0.39}}, {"hop": 2, "between_forms": ["A", "A"], "atoms_that_move_A": [["Ru", 2.69]], "Ru_at_the_top": {"neighbours_A": {"As": [2.36], "Ru": [2.44, 2.54, 2.55, 2.76, 2.76, 2.96, 2.97]}, "next_atom_beyond_those_A": 3.39, "Voronoi_volume_A3": 17.0, "Bader_charge_e": 0.04}, "top_over_its_two_ends_eV": {"r²SCAN": [1.95, 1.95]}, "top_over_the_lowest_form_eV": {"r²SCAN": 1.95}}], "lowest_route_in_any_direction": {"hops_in_a_repeat": 5, "repeat_A": 2.7, "highest_hop": 2, "migration_barrier_eV": {"r²SCAN": 1.95, "PBEsol": 2.03, "RPBE": 1.8}}}, {"defect": "As as an interstitial, or on a site beside an interstitial Ru atom", "not_calculated": "The learned potential put this defect's forms, and any routes that it found, over 1 eV above another's."}], "at_the_interface": [{"defect": "As on a site", "searched": {"PET-MAD": {"starts": 34, "forms": 18}, "r²SCAN": {"forms": 1}}, "forms": [{"form": "A", "As": {"height_A": -1.08, "neighbours_A": {"Ru": [2.56, 2.56, 2.56, 2.56, 2.56, 2.56, 2.79, 2.79, 2.81]}, "next_atom_beyond_those_A": 3.25, "Voronoi_volume_A3": 15.2, "from_the_nearest_Ru_site_A": 0.05, "Bader_charge_e": -0.09}, "over_the_lowest_form_eV": {"r²SCAN": 0.0}}], "lowest_form_over_the_lowest_state_of_As_here_eV": {"r²SCAN": 0.0, "PBEsol": 0.0, "RPBE": 0.0}}, {"defect": "As in place of Ru, with one Ru vacancy", "searched": {"PET-MAD": {"starts": 292, "forms": 263, "paths": 286}, "r²SCAN": {"forms": 15, "paths": 11, "further_tops_looked_at": 3}}, "forms": [{"form": "A", "As": {"height_A": -1.08, "neighbours_A": {"Ru": [2.53, 2.55, 2.57, 2.6, 2.63, 2.68, 2.73, 2.88]}, "next_atom_beyond_those_A": 3.22, "Voronoi_volume_A3": 16.8, "from_the_nearest_Ru_site_A": 0.12, "Bader_charge_e": -0.12}, "emptiest_Ru_site_before_it_was_emptied": {"height_A": -0.91, "neighbours_A": {"N": [2.38, 2.84], "Si": [2.49, 2.83], "Ru": [2.58, 2.6, 2.61, 2.68, 2.7, 2.71, 2.73, 2.83, 2.87]}, "next_atom_beyond_those_A": 3.63, "Voronoi_volume_A3": 13.4}, "nearest_atom_to_that_site_now_A": 2.48, "As_to_that_A": 2.51, "over_the_lowest_form_eV": {"r²SCAN": 0.0}}, {"form": "B", "As": {"height_A": -0.68, "neighbours_A": {"N": [1.96]}, "next_atom_beyond_those_A": 2.58, "Voronoi_volume_A3": 16.0, "from_the_nearest_Ru_site_A": 0.32, "Bader_charge_e": 0.26}, "emptiest_Ru_site_before_it_was_emptied": {"height_A": -0.96, "neighbours_A": {"N": [2.49], "Ru": [2.56, 2.62, 2.62, 2.63, 2.66, 2.68, 2.71, 2.82, 2.85], "Si": [2.62]}, "next_atom_beyond_those_A": 3.4, "Voronoi_volume_A3": 14.9}, "nearest_atom_to_that_site_now_A": 2.53, "As_to_that_A": 2.53, "over_the_lowest_form_eV": {"r²SCAN": 1.02}}, {"form": "C", "As": {"height_A": -0.78, "neighbours_A": {"N": [2.07]}, "next_atom_beyond_those_A": 2.59, "Voronoi_volume_A3": 15.5, "from_the_nearest_Ru_site_A": 0.23, "Bader_charge_e": 0.19}, "emptiest_Ru_site_before_it_was_emptied": {"height_A": -1.18, "neighbours_A": {"Si": [2.3], "Ru": [2.5, 2.52, 2.55, 2.63, 2.64, 2.65, 2.67, 2.69, 2.83]}, "next_atom_beyond_those_A": 3.07, "Voronoi_volume_A3": 13.3}, "nearest_atom_to_that_site_now_A": 2.2, "As_to_that_A": 2.68, "over_the_lowest_form_eV": {"r²SCAN": 1.69}}, {"form": "D", "As": {"height_A": -1.1, "neighbours_A": {"Ru": [2.47, 2.57, 2.63, 2.63, 2.67, 2.68, 2.76, 3.09], "N": [2.7]}, "next_atom_beyond_those_A": 3.55, "Voronoi_volume_A3": 17.2, "from_the_nearest_Ru_site_A": 0.38, "Bader_charge_e": -0.06}, "emptiest_Ru_site_before_it_was_emptied": {"height_A": -0.98, "neighbours_A": {"N": [2.15], "Ru": [2.56, 2.62, 2.62, 2.63, 2.64, 2.69, 2.7, 2.82, 2.82]}, "next_atom_beyond_those_A": 3.19, "Voronoi_volume_A3": 14.2}, "nearest_atom_to_that_site_now_A": 2.28, "As_to_that_A": 2.51, "over_the_lowest_form_eV": {"r²SCAN": 1.78}}, {"form": "E", "As": {"height_A": -1.13, "neighbours_A": {"Ru": [2.52, 2.56, 2.57, 2.58, 2.59, 2.68, 2.88, 2.89], "N": [2.84], "Si": [2.99]}, "next_atom_beyond_those_A": 3.45, "Voronoi_volume_A3": 16.4, "from_the_nearest_Ru_site_A": 0.21, "Bader_charge_e": -0.08}, "emptiest_Ru_site_before_it_was_emptied": {"height_A": -0.98, "neighbours_A": {"N": [2.15], "Ru": [2.56, 2.62, 2.62, 2.63, 2.64, 2.69, 2.7, 2.82, 2.82]}, "next_atom_beyond_those_A": 3.19, "Voronoi_volume_A3": 14.2}, "nearest_atom_to_that_site_now_A": 2.26, "As_to_that_A": 2.66, "over_the_lowest_form_eV": {"r²SCAN": 1.96}}], "lowest_form_over_the_lowest_state_of_As_here_eV": {"r²SCAN": 1.0, "PBEsol": 1.23, "RPBE": 0.92}, "main_hops": [{"hop": 1, "between_forms": ["E", "B"], "atoms_that_move_A": [["As", 2.65]], "As_at_the_top": {"height_A": -0.77, "neighbours_A": {"N": [2.14], "Ru": [2.42, 2.63, 2.68], "Si": [2.72]}, "next_atom_beyond_those_A": 2.91, "Voronoi_volume_A3": 17.0, "Bader_charge_e": 0.21}, "top_over_its_two_ends_eV": {"r²SCAN": [0.28, 1.22]}, "top_over_the_lowest_form_eV": {"r²SCAN": 2.24}}, {"hop": 2, "between_forms": ["D", "C"], "atoms_that_move_A": [["Ru", 2.46]], "Ru_at_the_top": {"height_A": -0.86, "neighbours_A": {"Si": [2.35], "As": [2.4], "Ru": [2.52, 2.59, 2.78, 2.88], "N": [2.75]}, "next_atom_beyond_those_A": 3.05, "Voronoi_volume_A3": 16.5, "Bader_charge_e": -0.17}, "top_over_its_two_ends_eV": {"r²SCAN": [0.78, 0.87]}, "top_over_the_lowest_form_eV": {"r²SCAN": 2.55}}], "lowest_route_along_[2-1-10]": {"hops_in_a_repeat": 24, "repeat_A": {"[2-1-10]": 6.76, "[01-10]": 11.71}, "highest_hop": 2, "migration_barrier_eV": {"r²SCAN": 2.55, "PBEsol": 2.51, "RPBE": 2.39}}, "lowest_route_along_[01-10]": {"hops_in_a_repeat": 24, "repeat_A": {"[2-1-10]": 6.76, "[01-10]": 11.71}, "highest_hop": 2, "migration_barrier_eV": {"r²SCAN": 2.55, "PBEsol": 2.51, "RPBE": 2.39}}}, {"defect": "As as an interstitial, or on a site beside an interstitial Ru atom", "searched": {"PET-MAD": {"starts": 275, "forms": 94, "paths": 510}, "r²SCAN": {"forms": 12, "paths": 8, "further_tops_looked_at": 2}}, "forms": [{"form": "A", "As": {"height_A": -1.15, "neighbours_A": {"Ru": [2.51, 2.56, 2.57, 2.57, 2.65, 2.69, 2.75, 2.8, 2.85]}, "next_atom_beyond_those_A": 3.16, "Voronoi_volume_A3": 15.7, "from_the_nearest_Ru_site_A": 0.14, "Bader_charge_e": -0.11}, "Ru_atom_farthest_off_a_site": {"height_A": 1.02, "neighbours_A": {"N": [2.04, 2.21, 2.25], "Si": [2.41], "Ru": [2.48, 2.56, 2.62]}, "next_atom_beyond_those_A": 2.84, "Voronoi_volume_A3": 14.2, "from_the_nearest_Ru_site_A": 2.48}, "As_to_that_A": 4.79, "host_atoms_well_off_their_sites": 2, "over_the_lowest_form_eV": {"r²SCAN": 0.0}}, {"form": "B", "As": {"height_A": -1.08, "neighbours_A": {"Ru": [2.46, 2.5, 2.57, 2.58, 2.61, 2.66, 2.74, 2.77, 3.05], "N": [2.88]}, "next_atom_beyond_those_A": 3.56, "Voronoi_volume_A3": 15.6, "from_the_nearest_Ru_site_A": 0.38, "Bader_charge_e": -0.08}, "Ru_atom_farthest_off_a_site": {"height_A": 0.9, "neighbours_A": {"N": [2.07, 2.13]}, "next_atom_beyond_those_A": 2.41, "Voronoi_volume_A3": 13.4, "from_the_nearest_Ru_site_A": 2.27}, "As_to_that_A": 4.46, "host_atoms_well_off_their_sites": 1, "over_the_lowest_form_eV": {"r²SCAN": 1.09}}, {"form": "C", "As": {"height_A": 0.27, "neighbours_A": {"N": [1.9], "Ru": [2.24, 2.24, 2.24]}, "next_atom_beyond_those_A": 2.79, "Voronoi_volume_A3": 13.2, "from_the_nearest_Ru_site_A": 2.06, "Bader_charge_e": 0.55}, "over_the_lowest_form_eV": {"r²SCAN": 1.42}}, {"form": "D", "As": {"height_A": -1.44, "neighbours_A": {"Ru": [2.22, 2.33, 2.37, 2.42, 2.45, 2.62, 2.63, 2.75], "N": [2.73]}, "next_atom_beyond_those_A": 3.15, "Voronoi_volume_A3": 12.3, "from_the_nearest_Ru_site_A": 0.62, "Bader_charge_e": 0.03}, "Ru_atom_farthest_off_a_site": {"height_A": 0.27, "neighbours_A": {"N": [2.03, 2.2], "As": [2.22], "Ru": [2.41, 2.48], "Si": [2.61]}, "next_atom_beyond_those_A": 2.97, "Voronoi_volume_A3": 13.2, "from_the_nearest_Ru_site_A": 1.6}, "As_to_that_A": 2.22, "host_atoms_well_off_their_sites": 1, "over_the_lowest_form_eV": {"r²SCAN": 1.61}}, {"form": "E", "As": {"height_A": -1.26, "neighbours_A": {"Ru": [2.23, 2.35, 2.38, 2.38, 2.47]}, "next_atom_beyond_those_A": 2.74, "Voronoi_volume_A3": 14.1, "from_the_nearest_Ru_site_A": 0.66, "Bader_charge_e": 0.02}, "Ru_atom_farthest_off_a_site": {"height_A": 0.05, "neighbours_A": {"N": [1.88], "As": [2.23], "Ru": [2.25, 2.38]}, "next_atom_beyond_those_A": 2.66, "Voronoi_volume_A3": 13.8, "from_the_nearest_Ru_site_A": 1.6}, "As_to_that_A": 2.23, "host_atoms_well_off_their_sites": 1, "over_the_lowest_form_eV": {"r²SCAN": 2.66}}], "lowest_form_over_the_lowest_state_of_As_here_eV": {"r²SCAN": 1.38, "PBEsol": 1.44, "RPBE": 1.38}, "main_hops": [{"hop": 1, "between_forms": ["B", "C"], "atoms_that_move_A": [["Ru", 2.23], ["Ru", 1.95], ["As", 1.86]], "As_at_the_top": {"height_A": -0.21, "neighbours_A": {"Ru": [2.23, 2.25, 2.29], "N": [2.41]}, "next_atom_beyond_those_A": 2.84, "Voronoi_volume_A3": 14.5, "Bader_charge_e": 0.25}, "top_over_its_two_ends_eV": {"r²SCAN": [1.53, 1.2]}, "top_over_the_lowest_form_eV": {"r²SCAN": 2.62}}, {"hop": 2, "between_forms": ["one that isn't listed", "E"], "atoms_that_move_A": [["Ru", 1.84]], "Ru_at_the_top": {"height_A": 0.61, "neighbours_A": {"N": [1.95, 2.41], "Ru": [2.23, 2.49], "Si": [2.35, 2.6]}, "next_atom_beyond_those_A": 2.66, "Voronoi_volume_A3": 14.6, "Bader_charge_e": 0.21}, "top_over_the_lowest_form_eV": {"r²SCAN": 2.84}}, {"hop": 3, "between_forms": ["E", "D"], "atoms_that_move_A": [["Ru", 1.9], ["As", 0.95]], "As_at_the_top": {"height_A": -1.35, "neighbours_A": {"Ru": [2.2, 2.34, 2.35, 2.39, 2.42]}, "next_atom_beyond_those_A": 2.79, "Voronoi_volume_A3": 13.6, "Bader_charge_e": 0.05}, "top_over_its_two_ends_eV": {"r²SCAN": [0.25, 1.31]}, "top_over_the_lowest_form_eV": {"r²SCAN": 2.91}}], "lowest_route_along_[2-1-10]": {"hops_in_a_repeat": 16, "repeat_A": {"[2-1-10]": 6.76, "[01-10]": 11.71}, "highest_hop": 3, "migration_barrier_eV": {"r²SCAN": 2.91, "PBEsol": 3.18, "RPBE": 2.61}}, "lowest_route_along_[01-10]": {"hops_in_a_repeat": 16, "repeat_A": {"[2-1-10]": 6.76, "[01-10]": 11.71}, "highest_hop": 3, "migration_barrier_eV": {"r²SCAN": 2.91, "PBEsol": 3.18, "RPBE": 2.61}}}], "result": {"in the perfect crystal": {"carried_in_r²SCAN_by": "As in place of Ru, with one Ru vacancy", "activation_energy_eV": {"r²SCAN": 4.18, "PBEsol": 4.48, "RPBE": 3.9}}, "along [2-1-10]": {"carried_in_r²SCAN_by": "As in place of Ru, with one Ru vacancy", "activation_energy_eV": {"r²SCAN": 3.56, "PBEsol": 3.74, "RPBE": 3.31}}, "along [01-10]": {"carried_in_r²SCAN_by": "As in place of Ru, with one Ru vacancy", "activation_energy_eV": {"r²SCAN": 3.56, "PBEsol": 3.74, "RPBE": 3.31}}, "segregation_energy_eV_negative_if_bound": {"r²SCAN": -1.81, "PBEsol": -1.8, "RPBE": -1.69}, "easiest_top_over_the_lowest_state_in_the_perfect_crystal_eV": {"r²SCAN": 1.75, "PBEsol": 1.94, "RPBE": 1.62}, "easiest_direction_less_the_perfect_crystal_eV": {"r²SCAN": -0.62, "PBEsol": -0.74, "RPBE": -0.59}, "agreement": "The methods agree on the sign. In r²SCAN, PBEsol and RPBE the activation energy is lower along the interface. They span 0.15 eV, or 20% of the largest.", "with_the_segregation_energy_counted": {"about": "That difference plus the segregation energy is the change in the activation energy of the flux of As, while it's dilute and in equilibrium with the perfect crystal. A strongly bound one soon fills its sites, and then gains less.", "easiest_direction_less_the_perfect_crystal_eV": {"r²SCAN": -2.43, "PBEsol": -2.54, "RPBE": -2.28}, "agreement": "The methods agree on the sign. In r²SCAN, PBEsol and RPBE that flux has a lower activation energy along the interface. They span 0.26 eV, or 10% of the largest."}, "log10_rates": {"about": "The common logarithm of (kT/h) exp(−E/kT), per second, with that activation energy as E. The prefactor is assumed, and entropies and correlation are left out, so it may be off by a few powers of ten.", "at_100_C": {"easiest direction": {"r²SCAN": -35.2, "PBEsol": -37.6, "RPBE": -31.8, "spread": 5.8}, "perfect crystal": {"r²SCAN": -43.6, "PBEsol": -47.6, "RPBE": -39.8, "spread": 7.8}}, "at_400_C": {"easiest direction": {"r²SCAN": -13.5, "PBEsol": -14.9, "RPBE": -11.6, "spread": 3.3}, "perfect crystal": {"r²SCAN": -18.1, "PBEsol": -20.4, "RPBE": -16.1, "spread": 4.3}}}}, "structures": {"of": "As in place of Ru, with one Ru vacancy, at the interface, relaxed in r²SCAN", "cell_A": [[13.5215, 0.0, 0.0], [-6.7608, 11.71, 0.0], [0.0, 0.0, 24.551]], "interface_at_z_A": 12.28, "symbols": "Si Si Si N N N N Si Si Si N N N N Si Si Si N N N N Si Si Si N N N N Si Si Si N N N N Si Si Si N N N N Ru Ru Ru Ru Ru Ru Ru Ru Ru Ru Ru Ru Ru Ru Ru Ru Ru Ru Ru Ru Ru Ru Ru Ru Ru Si Si Si N N N N Si Si Si N N N N Si Si Si N N N N Si Si Si N N N N Si Si Si N N N N Si Si Si N N N N Si Si Si N N N N Si Si Si N N N N Si Si Si N N N N Si Si Si N N N N Si Si Si N N N N Si Si Si N N N N Si Si Si N N N N Si Si Si N N N N Si Si Si N N N N Si Si Si N N N N Si Si Si N N N N Si Si Si N N N N Ru Ru Ru Ru Ru Ru Ru Ru Ru Ru Ru Ru Ru Ru Ru Ru Ru Ru Ru Ru Ru Ru Ru Ru Ru Ru Ru Ru Ru Ru Ru Ru Ru Ru Ru Ru Ru Ru Ru Ru Ru Ru Ru Ru Ru Ru Ru Ru Ru Ru Ru Ru Ru Ru Ru Ru Ru Ru Ru Ru Ru Ru Ru Ru Ru Ru Ru Ru Ru Ru Ru Ru Ru Ru Ru Ru Ru Ru Ru Ru Ru Ru Ru Ru Ru Ru Ru Ru Ru Ru Ru Ru Ru Ru Ru Ru Ru Ru Ru Ru Ru Ru Ru Ru Ru Ru Ru Ru Ru Ru Ru Ru Ru Ru Ru Ru Ru Ru Ru Ru Ru Ru Ru As", "lowest_form_A": [[5.56, 6.4, 21.94], [5.19, 9.4, 21.88], [2.72, 7.6, 21.95], [4.49, 7.79, 22.01], [11.28, 1.07, 21.82], [6.95, 1.43, 21.82], [2.04, 9.21, 21.82], [-1.22, 10.32, 21.88], [5.22, 1.65, 21.95], [-4.0, 11.5, 21.94], [4.5, 0.03, 22.01], [4.53, 5.0, 21.82], [0.17, 5.33, 21.82], [2.06, 1.39, 21.82], [-1.19, 2.46, 21.95], [-1.56, 5.52, 21.94], [9.54, 3.7, 21.88], [-2.23, 3.9, 22.01], [-2.26, 8.89, 21.8], [6.95, 9.22, 21.8], [8.83, 5.32, 21.8], [7.97, 1.47, 23.22], [1.5, 10.07, 23.22], [10.8, 0.17, 23.22], [9.01, 0.0, 23.22], [2.04, 6.82, 23.37], [6.61, 6.43, 23.38], [4.72, 10.33, 23.2], [1.08, 5.34, 23.28], [1.6, 2.17, 23.28], [4.08, 4.2, 23.28], [2.25, 3.9, 23.21], [-4.5, 10.58, 23.38], [-0.18, 10.26, 23.2], [4.88, 2.63, 23.37], [7.9, 9.18, 23.23], [8.38, 6.16, 23.23], [-2.76, 8.08, 23.23], [-4.51, 7.81, 23.18], [8.97, 2.83, 23.2], [-0.17, 2.26, 23.37], [-2.11, 6.41, 23.38], [4.95, 10.17, 0.68], [10.39, 0.82, 0.84], [9.0, 3.11, 0.68], [7.59, 5.4, 0.71], [6.31, 7.77, 0.62], [-5.88, 10.24, 0.71], [-0.46, 0.89, 0.66], [-1.81, 3.14, 0.74], [-3.13, 5.49, 0.62], [-4.51, 7.81, 0.79], [-3.19, 10.16, 0.62], [2.24, 0.79, 0.64], [0.85, 3.18, 0.82], [-0.44, 5.47, 0.64], [-1.72, 7.78, 0.71], [-0.43, 10.15, 0.68], [4.94, 0.76, 0.74], [3.58, 3.05, 0.82], [2.33, 5.48, 0.82], [1.0, 7.76, 0.66], [2.27, 10.11, 0.84], [7.61, 0.78, 0.84], [6.22, 3.07, 0.66], [4.96, 5.45, 0.64], [3.63, 7.81, 0.74], [5.66, 6.38, 13.29], [5.34, 9.53, 13.31], [2.91, 7.55, 13.35], [4.67, 7.89, 13.37], [11.31, 1.19, 13.32], [6.85, 1.39, 13.31], [2.17, 9.09, 13.32], [-1.12, 10.15, 13.3], [5.13, 1.55, 13.33], [-4.02, 11.45, 13.3], [-2.22, 11.55, 13.36], [4.53, 5.04, 13.23], [0.26, 5.49, 13.29], [2.15, 1.39, 13.25], [-1.1, 2.5, 13.27], [-1.45, 5.58, 13.26], [9.53, 3.7, 13.28], [11.34, 3.93, 13.24], [-2.12, 8.75, 13.2], [7.04, 9.36, 13.23], [8.77, 5.25, 13.23], [7.96, 1.4, 14.61], [1.62, 10.05, 14.63], [10.78, 0.24, 14.63], [9.03, -0.01, 14.55], [2.36, 6.71, 14.76], [6.6, 6.36, 14.74], [4.77, 10.36, 14.71], [1.26, 5.35, 14.66], [1.62, 2.31, 14.64], [4.01, 4.12, 14.63], [2.28, 3.92, 14.58], [-4.48, 10.64, 14.75], [-0.13, 10.21, 14.7], [4.7, 2.49, 14.72], [8.03, 9.23, 14.64], [8.33, 6.18, 14.63], [-2.72, 7.94, 14.62], [-4.47, 7.79, 14.57], [9.02, 2.82, 14.68], [-0.13, 2.49, 14.71], [-2.03, 6.35, 14.72], [5.58, 6.38, 16.14], [5.26, 9.44, 16.12], [2.8, 7.62, 16.17], [4.55, 7.82, 16.13], [11.3, 1.05, 16.11], [7.01, 1.44, 16.1], [2.07, 9.23, 16.12], [-1.18, 10.26, 16.11], [5.25, 1.62, 16.14], [-3.97, 11.53, 16.15], [4.55, -0.0, 16.11], [4.55, 4.94, 16.1], [0.26, 5.35, 16.11], [2.06, 1.43, 16.11], [-1.18, 2.47, 16.12], [-1.5, 5.5, 16.13], [9.54, 3.7, 16.11], [11.3, 3.89, 16.09], [-2.22, 8.83, 16.08], [7.02, 9.24, 16.09], [8.81, 5.32, 16.09], [7.99, 1.43, 17.53], [1.56, 10.09, 17.54], [10.8, 0.19, 17.54], [9.04, 0.0, 17.53], [2.27, 6.77, 17.6], [6.56, 6.36, 17.58], [4.77, 10.29, 17.55], [1.24, 5.33, 17.55], [1.56, 2.29, 17.54], [4.04, 4.09, 17.54], [2.28, 3.9, 17.54], [-4.49, 10.67, 17.58], [-0.2, 10.26, 17.55], [4.76, 2.48, 17.58], [8.0, 9.23, 17.53], [8.32, 6.18, 17.53], [-2.73, 7.99, 17.52], [-4.48, 7.8, 17.52], [9.02, 2.86, 17.55], [-0.2, 2.46, 17.57], [-2.0, 6.37, 17.57], [5.56, 6.38, 19.02], [5.24, 9.42, 18.99], [2.76, 7.62, 19.04], [4.52, 7.8, 19.04], [11.3, 1.04, 18.98], [7.0, 1.45, 18.97], [2.03, 9.23, 18.99], [-1.2, 10.28, 18.98], [5.24, 1.62, 19.02], [-4.0, 11.52, 19.03], [4.52, 0.0, 19.03], [4.54, 4.94, 18.99], [0.24, 5.35, 18.99], [2.03, 1.42, 18.99], [-1.19, 2.48, 19.02], [-1.52, 5.52, 19.02], [9.53, 3.71, 18.99], [-2.24, 3.9, 19.02], [-2.22, 8.84, 18.96], [7.0, 9.25, 18.96], [8.79, 5.32, 18.97], [7.98, 1.44, 20.41], [1.53, 10.1, 20.41], [10.78, 0.18, 20.4], [9.02, 0.0, 20.44], [2.25, 6.76, 20.48], [6.55, 6.37, 20.47], [4.74, 10.28, 20.42], [1.22, 5.33, 20.42], [1.54, 2.29, 20.42], [4.02, 4.09, 20.42], [2.26, 3.9, 20.45], [-4.5, 10.66, 20.47], [-0.23, 10.28, 20.42], [4.74, 2.48, 20.47], [7.98, 9.23, 20.4], [8.3, 6.2, 20.4], [-2.74, 7.99, 20.39], [-4.5, 7.81, 20.42], [9.03, 2.87, 20.42], [-0.21, 2.46, 20.47], [-2.02, 6.38, 20.46], [3.63, 10.94, 2.86], [8.99, 1.58, 2.86], [7.64, 3.89, 2.76], [6.3, 6.27, 2.84], [4.98, 8.6, 2.74], [6.3, 10.95, 2.77], [11.73, 1.58, 2.78], [10.34, 3.92, 2.74], [9.01, 6.2, 2.76], [7.62, 8.61, 2.76], [-4.49, 10.92, 2.85], [0.91, 1.54, 2.78], [-0.5, 3.94, 2.81], [-1.83, 6.24, 2.84], [-3.12, 8.61, 2.76], [-1.81, 10.9, 2.74], [3.59, 1.51, 2.8], [2.25, 3.91, 2.83], [0.87, 6.25, 2.78], [-0.44, 8.59, 2.77], [0.89, 10.9, 2.86], [6.28, 1.57, 2.79], [4.96, 3.93, 2.78], [3.65, 6.27, 2.81], [2.25, 8.57, 2.79], [4.96, 10.14, 4.92], [10.36, 0.79, 4.93], [9.0, 3.14, 4.92], [7.65, 5.46, 4.91], [6.29, 7.82, 4.93], [7.64, 10.15, 4.91], [-0.47, 0.78, 4.94], [11.69, 3.12, 4.93], [10.34, 5.46, 4.93], [-4.52, 7.81, 4.91], [-3.16, 10.15, 4.92], [2.24, 0.78, 4.92], [0.87, 3.12, 4.92], [-0.47, 5.48, 4.92], [-1.81, 7.82, 4.9], [-0.48, 10.14, 4.92], [4.95, 0.77, 4.93], [3.6, 3.12, 4.93], [2.24, 5.48, 4.94], [0.89, 7.82, 4.93], [2.25, 10.14, 4.93], [7.63, 0.78, 4.93], [6.3, 3.12, 4.92], [4.95, 5.47, 4.92], [3.6, 7.82, 4.94], [3.59, 10.92, 7.09], [9.0, 1.56, 7.09], [7.66, 3.9, 7.06], [6.3, 6.24, 7.09], [4.92, 8.59, 7.08], [6.28, 10.92, 7.08], [11.71, 1.54, 7.07], [10.35, 3.89, 7.07], [9.0, 6.27, 7.05], [7.66, 8.58, 7.05], [-4.53, 10.95, 7.09], [0.88, 1.57, 7.08], [-0.47, 3.91, 7.08], [-1.82, 6.26, 7.09], [-3.19, 8.59, 7.05], [-1.82, 10.95, 7.07], [3.59, 1.58, 7.09], [2.23, 3.91, 7.07], [0.87, 6.25, 7.08], [-0.47, 8.6, 7.08], [0.88, 10.94, 7.09], [6.3, 1.58, 7.09], [4.95, 3.91, 7.07], [3.58, 6.24, 7.09], [2.22, 8.58, 7.1], [4.93, 10.14, 9.22], [10.34, 0.76, 9.21], [8.99, 3.11, 9.2], [7.71, 5.46, 9.16], [6.3, 7.82, 9.15], [7.6, 10.1, 9.16], [-0.45, 0.76, 9.26], [-1.77, 3.07, 9.16], [10.33, 5.48, 9.14], [-4.53, 7.82, 9.23], [-3.19, 10.15, 9.16], [2.22, 0.84, 9.18], [0.81, 3.09, 9.19], [-0.47, 5.44, 9.19], [-1.85, 7.89, 9.15], [-0.47, 10.16, 9.22], [4.94, 0.86, 9.21], [3.63, 3.14, 9.22], [2.17, 5.49, 9.22], [0.83, 7.8, 9.24], [2.22, 10.13, 9.23], [7.64, 0.79, 9.22], [6.31, 3.16, 9.24], [4.92, 5.45, 9.18], [3.51, 7.76, 9.22], [3.52, 10.92, 11.27], [9.02, 1.5, 11.27], [7.68, 4.0, 11.31], [6.35, 6.27, 11.11], [4.86, 8.43, 11.24], [6.38, 10.88, 11.35], [11.68, 1.39, 11.29], [10.58, 3.91, 11.17], [9.03, 6.19, 11.31], [7.58, 8.59, 11.31], [-4.56, 10.94, 11.12], [0.89, 1.52, 11.45], [-1.9, 6.32, 11.11], [-3.15, 8.65, 11.3], [-1.92, 11.08, 11.23], [3.54, 1.68, 11.4], [0.72, 6.19, 11.39], [-0.57, 8.54, 11.35], [0.91, 10.97, 11.27], [6.41, 1.65, 11.29], [5.02, 3.98, 11.36], [3.52, 6.11, 11.42], [2.09, 8.62, 11.3], [2.16, 3.87, 11.19]], "top_of_the_easiest_route_A": [[5.56, 6.4, 21.94], [5.19, 9.4, 21.88], [2.72, 7.6, 21.95], [4.49, 7.79, 22.01], [11.28, 1.07, 21.82], [6.95, 1.43, 21.82], [2.04, 9.21, 21.82], [-1.22, 10.32, 21.88], [5.22, 1.65, 21.95], [-4.0, 11.5, 21.94], [4.5, 0.03, 22.01], [4.53, 5.0, 21.82], [0.17, 5.33, 21.82], [2.06, 1.39, 21.82], [-1.19, 2.46, 21.95], [-1.56, 5.52, 21.94], [9.54, 3.7, 21.88], [-2.23, 3.9, 22.01], [-2.26, 8.89, 21.8], [6.95, 9.22, 21.8], [8.83, 5.32, 21.8], [7.97, 1.47, 23.22], [1.5, 10.07, 23.22], [10.8, 0.17, 23.22], [9.01, 0.0, 23.22], [2.04, 6.82, 23.37], [6.61, 6.43, 23.38], [4.72, 10.33, 23.2], [1.08, 5.34, 23.28], [1.6, 2.17, 23.28], [4.08, 4.2, 23.28], [2.25, 3.9, 23.21], [-4.5, 10.58, 23.38], [-0.18, 10.26, 23.2], [4.88, 2.63, 23.37], [7.9, 9.18, 23.23], [8.38, 6.16, 23.23], [-2.76, 8.08, 23.23], [-4.51, 7.81, 23.18], [8.97, 2.83, 23.2], [-0.17, 2.26, 23.37], [-2.11, 6.41, 23.38], [4.95, 10.17, 0.68], [10.39, 0.82, 0.84], [9.0, 3.11, 0.68], [7.59, 5.4, 0.71], [6.31, 7.77, 0.62], [-5.88, 10.24, 0.71], [-0.46, 0.89, 0.66], [-1.81, 3.14, 0.74], [-3.13, 5.49, 0.62], [-4.51, 7.81, 0.79], [-3.19, 10.16, 0.62], [2.24, 0.79, 0.64], [0.85, 3.18, 0.82], [-0.44, 5.47, 0.64], [-1.72, 7.78, 0.71], [-0.43, 10.15, 0.68], [4.94, 0.76, 0.74], [3.58, 3.05, 0.82], [2.33, 5.48, 0.82], [1.0, 7.76, 0.66], [2.27, 10.11, 0.84], [7.61, 0.78, 0.84], [6.22, 3.07, 0.66], [4.96, 5.45, 0.64], [3.63, 7.81, 0.74], [5.7, 6.4, 13.21], [5.3, 9.49, 13.31], [2.85, 7.51, 13.33], [4.61, 7.84, 13.3], [11.34, 1.16, 13.33], [6.86, 1.34, 13.33], [2.14, 9.06, 13.32], [-1.15, 10.14, 13.31], [5.15, 1.52, 13.32], [-4.05, 11.42, 13.26], [-2.24, 11.55, 13.34], [4.58, 5.04, 13.16], [0.17, 5.26, 13.23], [2.12, 1.36, 13.22], [-1.19, 2.57, 13.33], [-1.56, 5.54, 13.3], [9.4, 3.56, 13.36], [11.15, 3.93, 13.38], [-2.18, 8.76, 13.24], [6.99, 9.26, 13.16], [8.48, 4.96, 13.39], [7.94, 1.31, 14.66], [1.6, 10.02, 14.63], [10.78, 0.21, 14.63], [9.03, -0.07, 14.55], [2.28, 6.66, 14.74], [6.55, 6.38, 14.73], [4.75, 10.32, 14.7], [1.22, 5.26, 14.62], [1.6, 2.27, 14.61], [4.04, 4.11, 14.58], [2.3, 3.88, 14.49], [-4.52, 10.59, 14.71], [-0.16, 10.19, 14.71], [4.7, 2.48, 14.71], [7.98, 9.17, 14.58], [8.26, 6.09, 14.64], [-2.77, 7.92, 14.64], [-4.51, 7.71, 14.53], [9.02, 2.68, 14.78], [-0.15, 2.5, 14.72], [-2.03, 6.35, 14.75], [5.54, 6.37, 16.13], [5.24, 9.4, 16.11], [2.75, 7.58, 16.15], [4.5, 7.79, 16.1], [11.3, 1.01, 16.11], [6.97, 1.38, 16.13], [2.04, 9.19, 16.12], [-1.21, 10.24, 16.11], [5.22, 1.59, 16.14], [-4.01, 11.49, 16.12], [4.51, -0.03, 16.09], [4.52, 4.92, 16.08], [0.24, 5.31, 16.1], [2.04, 1.4, 16.09], [-1.19, 2.44, 16.14], [-1.52, 5.48, 16.15], [9.52, 3.65, 16.14], [11.28, 3.86, 16.12], [-2.26, 8.81, 16.08], [6.99, 9.2, 16.07], [8.78, 5.27, 16.11], [7.97, 1.4, 17.55], [1.54, 10.07, 17.54], [10.78, 0.17, 17.54], [9.02, -0.03, 17.53], [2.25, 6.74, 17.59], [6.53, 6.34, 17.57], [4.76, 10.27, 17.55], [1.22, 5.31, 17.54], [1.55, 2.26, 17.53], [4.02, 4.07, 17.52], [2.26, 3.88, 17.51], [-4.52, 10.65, 17.57], [-0.22, 10.24, 17.55], [4.75, 2.46, 17.57], [7.98, 9.21, 17.51], [8.3, 6.16, 17.53], [-2.75, 7.97, 17.53], [-4.5, 7.78, 17.51], [9.01, 2.83, 17.58], [-0.21, 2.44, 17.58], [-2.01, 6.36, 17.58], [5.55, 6.36, 19.01], [5.23, 9.4, 18.99], [2.75, 7.6, 19.03], [4.51, 7.79, 19.03], [11.29, 1.02, 18.98], [6.98, 1.43, 18.99], [2.01, 9.21, 18.98], [-1.21, 10.27, 18.98], [5.22, 1.6, 19.02], [-4.01, 11.5, 19.01], [4.5, -0.01, 19.02], [4.52, 4.92, 18.97], [0.23, 5.33, 18.98], [2.02, 1.41, 18.98], [-1.2, 2.46, 19.02], [-1.53, 5.5, 19.03], [9.52, 3.7, 19.0], [-2.25, 3.89, 19.03], [-2.24, 8.83, 18.96], [6.99, 9.24, 18.96], [8.78, 5.31, 18.97], [7.98, 1.43, 20.41], [1.53, 10.09, 20.4], [10.78, 0.17, 20.41], [9.02, -0.01, 20.44], [2.24, 6.76, 20.48], [6.54, 6.37, 20.46], [4.74, 10.27, 20.42], [1.21, 5.32, 20.42], [1.54, 2.28, 20.41], [4.01, 4.09, 20.41], [2.26, 3.9, 20.44], [-4.51, 10.66, 20.46], [-0.23, 10.27, 20.42], [4.74, 2.48, 20.47], [7.98, 9.23, 20.39], [8.3, 6.19, 20.4], [-2.75, 7.99, 20.4], [-4.51, 7.8, 20.42], [9.02, 2.86, 20.43], [-0.21, 2.45, 20.47], [-2.03, 6.38, 20.46], [3.63, 10.95, 2.86], [8.99, 1.59, 2.87], [7.65, 3.9, 2.77], [6.31, 6.28, 2.85], [4.98, 8.61, 2.74], [6.3, 10.95, 2.76], [11.73, 1.59, 2.79], [10.34, 3.92, 2.74], [9.01, 6.21, 2.76], [7.62, 8.62, 2.76], [-4.49, 10.92, 2.84], [0.91, 1.55, 2.78], [-0.49, 3.94, 2.81], [-1.83, 6.24, 2.84], [-3.12, 8.62, 2.76], [-1.8, 10.91, 2.74], [3.6, 1.52, 2.81], [2.25, 3.91, 2.82], [0.88, 6.25, 2.78], [-0.43, 8.6, 2.76], [0.9, 10.91, 2.86], [6.29, 1.58, 2.79], [4.97, 3.93, 2.78], [3.66, 6.27, 2.81], [2.26, 8.57, 2.79], [4.97, 10.16, 4.93], [10.36, 0.81, 4.94], [9.01, 3.16, 4.94], [7.66, 5.48, 4.92], [6.29, 7.83, 4.93], [7.65, 10.17, 4.9], [-0.46, 0.8, 4.92], [11.71, 3.13, 4.94], [10.35, 5.47, 4.92], [-4.51, 7.82, 4.92], [-3.14, 10.16, 4.93], [2.25, 0.8, 4.91], [0.88, 3.13, 4.93], [-0.45, 5.48, 4.91], [-1.8, 7.83, 4.91], [-0.47, 10.15, 4.93], [4.96, 0.79, 4.94], [3.62, 3.13, 4.93], [2.25, 5.5, 4.93], [0.9, 7.82, 4.93], [2.26, 10.15, 4.94], [7.64, 0.8, 4.94], [6.3, 3.14, 4.94], [4.95, 5.47, 4.91], [3.6, 7.82, 4.94], [3.6, 10.95, 7.1], [9.01, 1.6, 7.11], [7.68, 3.94, 7.07], [6.29, 6.28, 7.07], [4.92, 8.63, 7.05], [6.3, 10.95, 7.06], [11.73, 1.57, 7.1], [10.37, 3.89, 7.07], [9.01, 6.28, 7.06], [7.65, 8.61, 7.03], [-4.5, 10.96, 7.07], [0.9, 1.59, 7.09], [-0.44, 3.9, 7.1], [-1.79, 6.28, 7.06], [-3.16, 8.61, 7.04], [-1.79, 10.97, 7.07], [3.62, 1.61, 7.1], [2.25, 3.92, 7.05], [0.9, 6.26, 7.09], [-0.46, 8.62, 7.07], [0.9, 10.96, 7.09], [6.32, 1.62, 7.11], [4.96, 3.94, 7.12], [3.59, 6.26, 7.11], [2.22, 8.6, 7.09], [4.96, 10.19, 9.23], [10.37, 0.8, 9.23], [9.0, 3.18, 9.26], [7.64, 5.58, 9.19], [6.31, 7.84, 9.11], [7.61, 10.12, 9.12], [-0.41, 0.74, 9.25], [-1.74, 3.08, 9.22], [10.38, 5.46, 9.1], [-4.55, 7.88, 9.18], [-3.14, 10.17, 9.14], [2.26, 0.84, 9.16], [0.9, 3.1, 9.26], [-0.44, 5.48, 9.16], [-1.84, 7.88, 9.16], [-0.44, 10.19, 9.21], [4.98, 0.89, 9.22], [3.64, 3.17, 9.26], [2.22, 5.49, 9.26], [0.84, 7.82, 9.24], [2.23, 10.17, 9.22], [7.67, 0.84, 9.22], [6.34, 3.24, 9.27], [4.99, 5.51, 9.22], [3.51, 7.79, 9.21], [3.55, 10.93, 11.27], [9.05, 1.58, 11.31], [7.77, 4.35, 11.45], [7.03, 7.13, 11.41], [4.84, 8.48, 11.17], [6.42, 10.73, 11.38], [11.77, 1.39, 11.29], [10.53, 3.86, 11.25], [-4.54, 10.88, 11.07], [0.99, 1.52, 11.37], [-0.34, 3.91, 11.37], [-1.81, 6.28, 11.15], [-3.09, 8.7, 11.35], [-1.84, 11.07, 11.22], [3.59, 1.69, 11.36], [2.26, 3.91, 11.26], [0.82, 6.23, 11.36], [-0.55, 8.59, 11.31], [0.93, 11.03, 11.28], [6.46, 1.72, 11.3], [4.96, 3.99, 11.36], [3.48, 6.19, 11.37], [2.11, 8.68, 11.29], [9.3, 6.38, 11.21]]}, "run_times": ["search for forms and paths on the learned potential PET-MAD, 24 runs (95 to 319 atoms): 3 to 3,051 s each on 8 vCPUs (AMD EPYC, AMD EPYC 9755, Intel Xeon).", "search for forms and paths on the learned potential PET-MAD, 3 runs (317 to 319 atoms): 37 to 22,236 s each on 16 vCPUs (AMD EPYC 9755).", "force constants on the learned potential PET-MAD, from which DFT's optimiser starts, 19 runs (317 to 319 atoms): 166 to 863 s each on 8 vCPUs (AMD EPYC 9755).", "r²SCAN relaxations of forms, paths and saddles in the DFT code, 23 runs (317 to 319 atoms): 15 to 212 s each on one H100.", "r²SCAN single point, with a search for lower electronic states, in the DFT code, 16 runs (317 to 319 atoms): 106 to 132 s each on one H100.", "PBEsol stresses of the perfect crystal, for its lattice, in the DFT code (2 atoms): 13 s on 16 vCPUs (AMD EPYC).", "PBEsol single point, with a search for lower electronic states, in the DFT code, 5 runs (317 to 319 atoms): 56 to 65 s each on one H100.", "RPBE stresses of the perfect crystal, for its lattice, in the DFT code (2 atoms): 13 s on 16 vCPUs (AMD EPYC).", "RPBE single point, with a search for lower electronic states, in the DFT code, 5 runs (317 to 319 atoms): 57 to 67 s each on one H100.", "r²SCAN single point, with a search for lower electronic states, in the DFT code (318 atoms): 100 s on one H200.", "PBEsol single point, with a search for lower electronic states, in the DFT code (318 atoms): 60 s on one H200.", "RPBE single point, with a search for lower electronic states, in the DFT code (318 atoms): 60 s on one H200.", "r²SCAN relaxations of forms, paths and saddles in the DFT code, 7 runs (95 to 96 atoms): 192 to 842 s each on 8 vCPUs (AMD EPYC 9755).", "r²SCAN single point, with a search for lower electronic states, in the DFT code, 5 runs (95 to 96 atoms): 584 to 1,382 s each on 8 vCPUs (AMD EPYC, AMD EPYC 9755).", "PBEsol single point, with a search for lower electronic states, in the DFT code, 4 runs (95 to 96 atoms): 355 to 1,124 s each on 8 vCPUs (AMD EPYC, AMD EPYC 9755).", "RPBE single point, with a search for lower electronic states, in the DFT code, 4 runs (95 to 96 atoms): 338 to 773 s each on 8 vCPUs (AMD EPYC, AMD EPYC 9755)."]}